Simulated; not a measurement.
{"material": "ZrO2 with Ta on 3.12% of the cation sites and N on 1.56% of the anion sites, stress-free", "series": ["Fluorite oxides with 1 Ta on cation sites and 1 N on anion sites, in a cell of 32 formula units, stress-free: the host changes", "ZrO2 with 1 X on cation sites and 1 N on anion sites, in a cell of 32 formula units, stress-free: the element X changes", "ZrO2 with n Ta on cation sites and n N on anion sites, in a cell of 32 formula units, stress-free: the number n changes"], "method": "Plane-wave PAW DFT in our DFT code, with static nuclei, in a neutral periodic cell of 32 formula units, Zr31TaO63N. Structures were searched with the learned potential PET-MAD, which also proposed the steps, and relaxed on r²SCAN+rVV10's forces at the k-point (¼, ¼, ¼). Values in r²SCAN, PBEsol and LDA are each relaxed again in that functional, on its own lattice, and HSE06's are single points on the r²SCAN+rVV10 structures. Energies, gaps and charges are taken on four k-points that include Γ, after a search for lower electronic states, which also tries spin in the main method, and in the others if the gap is narrow. A gap is between the last filled and the first empty level there, a defect's included. The smooth cutoff is centred at 570 eV, or 510 eV in HSE06. The cell's edges are free and its angles held. The polar phase's long axis is a, its polar and spacer layers alternate along b, and its polar axis is c. Space groups are those of the pure oxides. The starting state was tested for a plateau by relaxing its atoms further, towards 0.001 eV/Å, and then its cell if they moved, and any fall of over 0.5 meV per formula unit was kept. The reversed states and any minimum on a route weren't tested so. The cations are in one fixed quasi-random arrangement. Coordinations are Hoppe's effective ones, with their weighted bond lengths. The dopants' and vacancies' sites aren't searched again in the reversed state, so it can differ in energy. Uniform reversal is a climbing elastic band on which the rows of anions along c are held in step, as is the ions' net shift along a and b. The atoms are otherwise free. A barrier is its top over the starting state. That top wasn't tested for a second unstable direction, so a lower way may lie beside it. The polarisation is half the charge that a reversal moves along c, by Berry phases. Those phases, and the images' and the reversed state's energies, are at (¼, ¼, ¼). The steepest slope is the field along c at which the band's own path would run downhill throughout. Nothing is relaxed in a field, so it only estimates the intrinsic coercive field. Real films switch by nuclei and moving walls, at lower fields. The free path holds no atoms, and its barrier depends on the cell's size. It was searched with PET-MAD, on which its way between the saddles rests. The other methods have only the saddle that is highest in the main one.", "known_errors": ["The checks against measurements give mean differences, for r²SCAN+rVV10 unless another method is named. Our marks were set beforehand. A value's is in brackets, and changes between compositions or stresses have to be within 50% of their size, with 80% going the right way.", "The polarisation by the tetragonal route, against spontaneous ones inferred from Y-doped HfO2 films: 12% off on 3 values (mark 20%). This met our marks.", "That polarisation, against √3 times the remanent one of (111) HfO2 films with Ce, Y or Zr: 2.1 times as large on 5 values (mark 20%); the changes are 46% off; 2 of 2 go the right way. This missed our marks. A remanent value counts only the part of a film that is polar and switches.", "The steepest slope of a uniform reversal's energy against its polarisation, on the route where it's least, against the coercive fields along c of (111) HfO2 films with Ce, Y or Zr: 7.7 times as large on 5 values (mark 50%). This missed our marks. Films switch by nuclei and moving walls.", "Barriers have no measured values. Other dopants weren't checked, nor the effects of vacancies or strain.", "VASP's r²SCAN+rVV10 differs by 4% on 22 barriers (of 74 meV per formula unit on average).", "In undoped crystals, on 24 barriers (of 106 meV per formula unit on average), the differences from the RPA are 5% for r²SCAN+rVV10, 7% for r²SCAN, 5% for PBEsol, 9% for LDA and 12% for HSE06.", "The free path is searched twice, the second time harder, and the lower sound one is kept. ", "Our DFT code warns that the Berry phases' mesh is coarse, but 2×2×4 k-points changed 15 polarisations by 0.3% at most.", "Another quasi-random arrangement of the dopants changed 48 uniform barriers by 11% on average, and 37 meV per formula unit at most."], "doubts": ["Some of these results are doubtful; see the notes after them."], "starting_state": {"r²SCAN+rVV10": {"a_b_c_A": [5.268, 5.055, 5.081], "volume_per_cation_site_A3": 33.83, "by_element": {"Ta": {"coordination": 6.4, "bond_A": 2.058, "bader_charge_e": 2.95}, "Zr": {"coordination": 6.7, "bond_A": 2.147, "bader_charge_e": 2.69}, "O": {"coordination": 3.4, "bond_A": 2.143, "bader_charge_e": -1.34}, "N": {"coordination": 3.6, "bond_A": 2.107, "bader_charge_e": -1.63}}, "mean_anion_shifts_from_fluorite_A": {"tetragonal_along_a": 0.359, "polar_along_c": 0.286, "antipolar_along_c": 0.28}}, "gap_eV": {"r²SCAN+rVV10": 3.92, "HSE06": 4.91}}, "uniform_reversal": {"by the tetragonal structure": {"motion": "The threefold oxygens go back through their fluorite sites, and the same layers end polar.", "barrier_meV_per_formula_unit": {"r²SCAN+rVV10": 42.4, "r²SCAN": 41.2, "PBEsol": 42.1, "LDA": 40.0, "HSE06": 41.6}, "polarisation_uC_per_cm2": {"r²SCAN+rVV10": 53.5, "r²SCAN": 51.5, "PBEsol": 54.4, "LDA": 56.4}, "steepest_slope_as_a_field_there_and_back_MV_per_cm": {"r²SCAN+rVV10": [10.4, 11.1], "r²SCAN": [9.7, 10.7], "PBEsol": [10.8, 11.3], "LDA": [11.0, 11.2]}, "reversed_state's_energy_meV_per_formula_unit": {"r²SCAN+rVV10": 0.4, "r²SCAN": 0.4, "PBEsol": 0.2, "LDA": 0.1}, "r²SCAN+rVV10": {"tetragonal_minimum": "yes", "anions'_mean_travel_against_the_cations_A": 0.573, "effective_charge_of_an_anion_over_that_travel_e": -1.97, "images": {"charge_switched_uC_per_cm2": [0.0, 7.6, 14.9, 22.3, 30.2, 40.8, 54.1, 67.5, 77.9, 85.3, 92.6, 99.5, 107.0], "energy_meV_per_formula_unit": [0.0, 6.8, 21.8, 36.0, 41.4, 35.3, 28.6, 35.7, 42.5, 37.4, 22.8, 7.4, 0.4], "largest_force_left_eV_per_A": 0.04}}, "top": {"r²SCAN+rVV10": {"a_b_c_A": [5.239, 5.085, 5.092], "volume_per_cation_site_A3": 33.92, "by_element": {"Ta": {"coordination": 5.3, "bond_A": 2.005, "bader_charge_e": 2.91}, "Zr": {"coordination": 6.4, "bond_A": 2.139, "bader_charge_e": 2.69}, "O": {"coordination": 3.2, "bond_A": 2.135, "bader_charge_e": -1.34}, "N": {"coordination": 3.1, "bond_A": 2.072, "bader_charge_e": -1.63}}, "mean_anion_shifts_from_fluorite_A": {"tetragonal_along_a": 0.306, "polar_along_c": -0.123, "antipolar_along_c": -0.088}}, "gap_eV": {"r²SCAN+rVV10": 4.18, "HSE06": 5.19}}}, "with the layers changing roles": {"motion": "The spacer layers turn polar as the polar ones turn into spacers. Halfway is the Pbcn structure, or the tetragonal one where the antipolar shift vanishes.", "barrier_meV_per_formula_unit": {"r²SCAN+rVV10": 102.6, "r²SCAN": 74.0, "HSE06": 56.8}, "HSE06_along_the_band": {"about": "The r²SCAN+rVV10 top is image 6, where the start is 0. HSE06 was run on each inner image whose r²SCAN+rVV10 energy over the start is positive and exceeds 80% of HSE06's at that top, and its highest counts as its top. Its own path wasn't relaxed.", "energy_by_image_meV_per_formula_unit": {"2": 29.9, "3": 50.6, "4": 53.5, "5": 44.4, "6": 41.0, "7": 46.8, "8": 56.8, "9": 54.8, "10": 35.1}}, "another_way": "In r²SCAN+rVV10 this band keeps an antipolar shift halfway, as the Pbcn structure does. A second band to the same state, begun by the tetragonal structure, has a barrier of 44.2 meV per formula unit. So this route's other values aren't for the lowest way to that state.", "polarisation_uC_per_cm2": {"r²SCAN+rVV10": 53.9, "r²SCAN": 51.8, "PBEsol": 54.8, "LDA": 57.0}, "steepest_slope_as_a_field_there_and_back_MV_per_cm": {"r²SCAN+rVV10": [15.6, 14.8], "r²SCAN": [12.5, 11.7]}, "reversed_state's_energy_meV_per_formula_unit": {"r²SCAN+rVV10": 5.7, "r²SCAN": 5.7, "PBEsol": 6.6, "LDA": 6.6}, "no_field": "In PBEsol and LDA the band takes another way, or is too irregular for one.", "antipolar_shift_near_halfway_A": {"r²SCAN+rVV10": 0.32, "r²SCAN": 0.36, "PBEsol": 0.01, "LDA": 0.0}, "r²SCAN+rVV10": {"anions'_mean_travel_against_the_cations_A": 0.574, "effective_charge_of_an_anion_over_that_travel_e": -1.98, "images": {"charge_switched_uC_per_cm2": [0.0, 11.0, 23.2, 34.4, 44.0, 51.6, 55.0, 53.2, 63.1, 72.6, 83.9, 96.8, 107.8], "energy_meV_per_formula_unit": [0.0, 12.8, 46.7, 81.5, 99.4, 102.7, 102.9, 102.6, 100.5, 84.4, 51.1, 17.8, 5.7], "largest_force_left_eV_per_A": 0.04}}, "top": {"r²SCAN+rVV10": {"a_b_c_A": [5.64, 5.009, 5.186], "volume_per_cation_site_A3": 36.63, "by_element": {"Ta": {"coordination": 5.3, "bond_A": 1.992, "bader_charge_e": 2.92}, "Zr": {"coordination": 5.7, "bond_A": 2.096, "bader_charge_e": 2.7}, "O": {"coordination": 2.9, "bond_A": 2.093, "bader_charge_e": -1.35}, "N": {"coordination": 2.5, "bond_A": 2.008, "bader_charge_e": -1.62}}, "mean_anion_shifts_from_fluorite_A": {"tetragonal_along_a": 0.539, "polar_along_c": -0.007, "antipolar_along_c": 0.345}}, "gap_eV": {"r²SCAN+rVV10": 4.29, "HSE06": 5.27}}}, "across the cation planes": {"motion": "The threefold oxygens go on through a plane of cations, by the Pbcm structure. That moves charge the opposite way to the other two routes.", "barrier_meV_per_formula_unit": {"r²SCAN+rVV10": 128.6, "r²SCAN": 140.9, "PBEsol": 133.1, "LDA": 129.9, "HSE06": 161.4}, "polarisation_uC_per_cm2": {"r²SCAN+rVV10": 66.4, "r²SCAN": 67.8, "PBEsol": 66.2, "LDA": 66.1}, "steepest_slope_as_a_field_there_and_back_MV_per_cm": {"r²SCAN+rVV10": [13.9, 13.6], "r²SCAN": [14.7, 14.4], "PBEsol": [14.7, 14.6], "LDA": [15.4, 15.1]}, "reversed_state's_energy_meV_per_formula_unit": {"r²SCAN+rVV10": 3.7, "r²SCAN": 4.1, "PBEsol": 3.2, "LDA": 2.9}, "r²SCAN+rVV10": {"anions'_mean_travel_against_the_cations_A": 0.693, "effective_charge_of_an_anion_over_that_travel_e": -2.02, "images": {"charge_switched_uC_per_cm2": [0.0, 8.7, 19.7, 33.9, 49.6, 66.5, 83.4, 99.1, 113.2, 124.1, 132.8], "energy_meV_per_formula_unit": [0.0, 7.9, 33.6, 74.7, 113.2, 128.7, 114.1, 78.0, 37.9, 11.9, 3.7], "largest_force_left_eV_per_A": 0.04}}, "top": {"r²SCAN+rVV10": {"a_b_c_A": [5.292, 5.0, 4.993], "volume_per_cation_site_A3": 33.02, "by_element": {"Ta": {"coordination": 5.7, "bond_A": 2.013, "bader_charge_e": 2.93}, "Zr": {"coordination": 6.1, "bond_A": 2.129, "bader_charge_e": 2.67}, "O": {"coordination": 3.0, "bond_A": 2.111, "bader_charge_e": -1.34}, "N": {"coordination": 3.7, "bond_A": 2.091, "bader_charge_e": -1.61}}, "mean_anion_shifts_from_fluorite_A": {"tetragonal_along_a": 0.371, "polar_along_c": 0.621, "antipolar_along_c": 0.622}}, "gap_eV": {"r²SCAN+rVV10": 3.98, "HSE06": 4.96}}}}, "easiest_uniform_route": {"r²SCAN+rVV10": "by the tetragonal structure or with the layers changing roles (within 2 meV)", "note": "r²SCAN+rVV10 counts the second band with the layers changing roles. The other methods have only the first bands."}, "lowest_free_path_found": {"search": "PET-MAD relaxed 14 paths, towards 3 reversed states. The one that was kept, by its r²SCAN+rVV10 top, began as the route by the tetragonal structure, taken as a moving front. It has 2 high summits in PET-MAD, of which r²SCAN+rVV10 refined 1. No path began from the second, lower band with the layers changing roles, which might have led to a lower one.", "barrier_meV_per_formula_unit": {"r²SCAN+rVV10": 41.3, "r²SCAN": 40.2, "PBEsol": 40.6, "LDA": 36.9, "HSE06": 40.4}, "note": "Its rows of oxygen are in step at its top, as at a saddle of uniform reversal, though a single atom can lead the motion there.", "r²SCAN+rVV10": {"barrier_eV_per_cell": 1.32, "rows_of_oxygen_at_the_top": {"under a fifth of the way": 0, "on their way": 8, "over four fifths of the way": 0}}, "top": {"r²SCAN+rVV10": {"a_b_c_A": [5.239, 5.084, 5.091], "volume_per_cation_site_A3": 33.91, "by_element": {"Ta": {"coordination": 5.8, "bond_A": 2.03, "bader_charge_e": 2.93}, "Zr": {"coordination": 6.4, "bond_A": 2.139, "bader_charge_e": 2.69}, "O": {"coordination": 3.2, "bond_A": 2.136, "bader_charge_e": -1.34}, "N": {"coordination": 3.2, "bond_A": 2.076, "bader_charge_e": -1.63}}, "mean_anion_shifts_from_fluorite_A": {"tetragonal_along_a": 0.307, "polar_along_c": -0.125, "antipolar_along_c": -0.09}}, "gap_eV": {"r²SCAN+rVV10": 4.2, "HSE06": 5.23}}}, "changes": {"from": "ZrO2, stress-free", "the barrier to uniform reversal by the tetragonal structure, in meV per formula unit": {"r²SCAN+rVV10": 0.2, "r²SCAN": 0.4, "PBEsol": 0.6, "LDA": 1.0, "HSE06": 0.5, "methods_agree_on_the_sign": "too close to tell"}, "the barrier to uniform reversal with the layers changing roles, in meV per formula unit": {"r²SCAN+rVV10": -6.5, "r²SCAN": -5.2, "HSE06": -2.7, "methods_agree_on_the_sign": "yes among these, but there is no value in PBEsol and LDA", "note": "The other case's record lists a doubt on this."}, "the barrier to uniform reversal across the cation planes, in meV per formula unit": {"r²SCAN+rVV10": -0.5, "r²SCAN": -1.5, "PBEsol": -1.7, "LDA": -0.8, "HSE06": -2.4, "methods_agree_on_the_sign": "too close to tell"}, "the barrier on the lowest free path found, in meV per formula unit": {"r²SCAN+rVV10": -0.9, "r²SCAN": -0.6, "PBEsol": -1.0, "LDA": -1.4, "HSE06": -0.5, "methods_agree_on_the_sign": "too close to tell"}, "the polarisation that reverses by the tetragonal structure, in μC/cm²": {"r²SCAN+rVV10": -0.2, "r²SCAN": -0.2, "PBEsol": -0.1, "LDA": 0.0, "methods_agree_on_the_sign": "too close to tell"}, "the polarisation that reverses across the cation planes, in μC/cm²": {"r²SCAN+rVV10": -0.1, "r²SCAN": 0.0, "PBEsol": 0.0, "LDA": 0.0, "methods_agree_on_the_sign": "too close to tell"}}, "r²SCAN+rVV10_structure_at_the_top_by_the_tetragonal_structure": {"cell_A": [[10.479, 0.0, 0.0], [0.0, 10.171, 0.0], [0.0, 0.0, 10.184]], "fractional_positions": {"Ta": "0.9907 0.0088 0.0331", "Zr": "0.9952 0.0034 0.5260; 0.0028 0.2448 0.2725; 0.0043 0.2461 0.7767; 0.9929 0.5034 0.0274; 0.9943 0.5012 0.5255; 0.0034 0.7486 0.2761; 0.0063 0.7494 0.7770; 0.2569 0.0050 0.2781; 0.2577 0.9998 0.7743; 0.2446 0.2479 0.0272; 0.2429 0.2489 0.5276; 0.2547 0.5043 0.2769; 0.2556 0.5017 0.7771; 0.2454 0.7462 0.0241; 0.2428 0.7466 0.5263; 0.4905 0.0034 0.0282; 0.4951 0.0030 0.5264; 0.5054 0.2477 0.2783; 0.5073 0.2473 0.7770; 0.4938 0.5025 0.0273; 0.4946 0.5030 0.5267; 0.5071 0.7467 0.2779; 0.5093 0.7461 0.7759; 0.7570 0.0050 0.2743; 0.7559 0.0029 0.7760; 0.7424 0.2430 0.0290; 0.7445 0.2475 0.5259; 0.7564 0.5017 0.2769; 0.7580 0.5032 0.7772; 0.7427 0.7456 0.0284; 0.7467 0.7489 0.5263", "O": "0.1445 0.1166 0.1470; 0.1038 0.1178 0.3983; 0.1470 0.1193 0.6522; 0.0957 0.1091 0.9044; 0.0904 0.3648 0.1311; 0.1602 0.3645 0.3825; 0.0886 0.3620 0.6309; 0.1623 0.3544 0.8769; 0.1455 0.6248 0.1517; 0.1019 0.6196 0.4001; 0.1476 0.6188 0.6507; 0.1035 0.6145 0.8998; 0.0825 0.8701 0.1241; 0.1603 0.8614 0.3766; 0.0910 0.8632 0.6291; 0.1672 0.8529 0.8719; 0.3934 0.1348 0.1496; 0.3535 0.1346 0.3996; 0.3978 0.1322 0.6491; 0.3500 0.1298 0.8995; 0.3377 0.3901 0.1312; 0.4100 0.3900 0.3811; 0.3392 0.3883 0.6319; 0.4105 0.3854 0.8833; 0.3966 0.6342 0.1476; 0.3530 0.6345 0.3976; 0.3976 0.6331 0.6481; 0.3543 0.6303 0.8985; 0.3344 0.8908 0.1288; 0.4114 0.8907 0.3786; 0.3409 0.8881 0.6285; 0.4141 0.8865 0.8805; 0.6406 0.1154 0.1497; 0.6035 0.1186 0.3992; 0.6478 0.1180 0.6487; 0.6015 0.1161 0.8995; 0.5880 0.3604 0.1310; 0.6595 0.3625 0.3815; 0.5887 0.3621 0.6307; 0.6627 0.3614 0.8801; 0.6456 0.6159 0.1493; 0.6038 0.6175 0.3993; 0.6488 0.6187 0.6486; 0.6040 0.6162 0.8989; 0.5869 0.8604 0.1293; 0.6608 0.8623 0.3815; 0.5921 0.8639 0.6319; 0.6656 0.8601 0.8804; 0.8532 0.1329 0.3966; 0.8972 0.1319 0.6441; 0.8511 0.1386 0.8900; 0.8381 0.3873 0.1307; 0.9092 0.3868 0.3812; 0.8392 0.3864 0.6321; 0.9141 0.3927 0.8790; 0.8956 0.6308 0.1487; 0.8534 0.6330 0.3968; 0.8993 0.6309 0.6477; 0.8541 0.6380 0.8968; 0.8408 0.8811 0.1366; 0.9086 0.8852 0.3881; 0.8443 0.8821 0.6413; 0.9180 0.8963 0.8911", "N": "0.8949 0.1267 0.1413"}}, "notes_on_the_results": {"doubts": ["In PBEsol the band with the layers changing roles settled on another way than in r²SCAN+rVV10, so its top (44.5 meV per formula unit) isn't counted as this route's barrier.", "In LDA the band with the layers changing roles settled on another way than in r²SCAN+rVV10, so its top (42.5 meV per formula unit) isn't counted as this route's barrier.", "In r²SCAN+rVV10 the band with the layers changing roles turns sharply at its highest image, which thus wasn't climbing when the band ended. So that barrier is only that image's height, and may be no saddle's."]}, "run_times": ["tighter r²SCAN+rVV10 relaxations of the phases in our DFT code, 4 runs (96 atoms): 49 to 87 s each on 8 vCPUs (AMD EPYC, Intel Xeon).", "one route's r²SCAN+rVV10 relaxations and elastic bands in our DFT code, with starts and steps from PET-MAD, 4 runs (96 atoms): 327 to 1,072 s each on 8 vCPUs (AMD EPYC, Intel Xeon).", "a search for paths with PET-MAD, and its r²SCAN+rVV10 saddles in our DFT code, 2 runs (96 atoms): 1,423 to 1,551 s each on 16 vCPUs (Intel Xeon).", "r²SCAN+rVV10 single points in our DFT code, with a search for lower electronic states and Bader charges (96 atoms): 1,021 s on 8 vCPUs (AMD EPYC).", "the phases, bands and saddle relaxed again in r²SCAN, in our DFT code, with steps from PET-MAD (96 atoms): 3,857 s on 8 vCPUs (Intel Xeon).", "tighter r²SCAN relaxations of the phases in our DFT code (96 atoms): 509 s on 8 vCPUs (Intel Xeon).", "r²SCAN single points in our DFT code, with a search for lower electronic states (96 atoms): 439 s on 8 vCPUs (AMD EPYC).", "the phases, bands and saddle relaxed again in PBEsol, in our DFT code, with steps from PET-MAD (96 atoms): 2,263 s on 8 vCPUs (Intel Xeon).", "tighter PBEsol relaxations of the phases in our DFT code (96 atoms): 187 s on 8 vCPUs (AMD EPYC).", "PBEsol single points in our DFT code, with a search for lower electronic states (96 atoms): 159 s on 8 vCPUs (Intel Xeon).", "the phases, bands and saddle relaxed again in LDA, in our DFT code, with steps from PET-MAD (96 atoms): 2,309 s on 8 vCPUs (Intel Xeon).", "tighter LDA relaxations of the phases in our DFT code (96 atoms): 198 s on 8 vCPUs (Intel Xeon).", "LDA single points in our DFT code, with a search for lower electronic states (96 atoms): 315 s on 8 vCPUs (Intel Xeon).", "HSE06 single points in our DFT code, with a search for lower electronic states, 2 runs (96 atoms): 59 to 69 s each on one H100.", "r²SCAN+rVV10 single points in our DFT code, with a search for lower electronic states and Berry phases (96 atoms): 2,281 s on 8 vCPUs (AMD EPYC 9755).", "r²SCAN single points in our DFT code, with a search for lower electronic states and Berry phases (96 atoms): 1,588 s on 8 vCPUs (AMD EPYC).", "PBEsol single points in our DFT code, with a search for lower electronic states and Berry phases (96 atoms): 456 s on 8 vCPUs (Intel Xeon).", "LDA single points in our DFT code, with a search for lower electronic states and Berry phases (96 atoms): 888 s on 8 vCPUs (Intel Xeon).", "r²SCAN+rVV10 single points in our DFT code, with a search for lower electronic states (96 atoms): 159 s on 8 vCPUs (Intel Xeon)."]}